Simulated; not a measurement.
{"formula": "Ag4InGa2", "space_group": "P1", "property": "plasma frequency and Fermi velocity", "method": {"name": "r²SCAN", "program": "The DFT code and BoltzTraP2 26.3.1", "known_error": "In our tests on 28 metals, its plasma frequencies missed the measured ones by 13% in the median and were mostly too high, most of all in the magnets Fe and FeSn, at 1.7 and 2.6 times the measured."}, "notes": ["BoltzTraP2 interpolated the bands from 8972 irreducible k-points. The sums over the Fermi surface are at 300 K, without spin–orbit coupling. The plasma frequency is Drude's, unscreened. All electrons are taken to have one mean free path λ, which isn't calculated. Correlations that make electrons heavier are left out."], "caution": "The crystal's structure or ground state is in some doubt; see the notes after the results.", "structure": {"cell": {"a": 6.055, "b": 7.019, "c": 7.395, "alpha": 116.16, "beta": 108.16, "gamma": 96.84}, "sites": [["Ag", "1a", 0, 0, 0], ["Ag", "1a", 0.1268, 0.8406, 0.6143], ["Ag", "1a", 0.2922, 0.482, 0.649], ["Ag", "1a", 0.3757, 0.064, 0.3954], ["Ag", "1a", 0.4552, 0.6559, 0.1203], ["Ag", "1a", 0.5701, 0.2585, 0.8578], ["Ag", "1a", 0.7932, 0.4809, 0.6551], ["Ag", "1a", 0.8736, 0.0582, 0.3953], ["In", "1a", -0.0365, 0.6651, 0.1245], ["In", "1a", 0.6081, 0.8162, 0.5824], ["Ga", "1a", 0.0852, 0.2708, 0.8355], ["Ga", "1a", 0.4076, 0.3467, 0.2396], ["Ga", "1a", 0.5063, 0.9504, 0.9964], ["Ga", "1a", 0.8931, 0.3766, 0.2815]], "relaxed_in": "r²SCAN", "starting_structure": "a calculated one from the Alexandria database"}, "values": {"plasma_frequency_eV": 4.87, "rms_fermi_velocity_1e5_m_per_s": 7.99, "resistivity_times_mean_free_path_1e-16_ohm_m2": 17.5, "lowest_plasma_frequency_eV": 4.39, "highest_plasma_frequency_eV": 5.24, "resistivity_times_mean_free_path_along_best_axis_1e-16_ohm_m2": 15.3, "resistivity_times_mean_free_path_along_worst_axis_1e-16_ohm_m2": 21.2}, "ground_state": {"method": "r²SCAN", "program": "dft", "energy_above_hull_meV_per_atom": 61, "magnetic_order": "none"}, "notes_on_the_results": {"notes": ["The plasma frequency is 5.24 eV at 7° from a, 4.95 at 14° from [01−1] and 4.39 at 21° from [011], with a root mean square of 4.87. On their own k-mesh, these sums have 0.26 states per eV and atom at the Fermi level.", "The resistivity times λ is 15.3 × 10⁻¹⁶ Ω m² at 13° from a, 17.0 at 13° from [1−11] and 21.2 at 21° from the normal to the ab plane, with a harmonic mean of 17.5.", "The remaining notes are on the crystal's structure and ground state.", "The crystal's relaxation moved far from the starting structure."]}, "run_times": {"this_property": ["r²SCAN single point with band energies, 23 runs (14 atoms, 180 k-points): from 30 s (bands at 170 k-points) to 3.9 min (bands at 816 k-points) on 16 vCPUs, summing to 53 min.", "BoltzTraP2, band interpolation and Boltzmann transport, 3 runs (14 atoms, 6 bands): from 8 s (170 irreducible k-points) to 14 s (1,171 irreducible k-points) on 4 vCPUs (AMD EPYC), summing to 31 s.", "BoltzTraP2, band interpolation and Boltzmann transport, 2 runs (14 atoms, 6 bands): 24 s (3,368 irreducible k-points) and 4.4 min (8,972 irreducible k-points) on 32 vCPUs (AMD EPYC).", "Together these used 17 vCPU-hours."]}}